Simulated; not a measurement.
{"formula": "BaSrAuGeSi2", "space_group": "Fmmm", "property": "Bader charges", "method": {"name": "r²SCAN, with Bader's analysis of the density", "program": "our DFT code", "known_error": "In our tests on over 100 crystals, our DFT code's and VASP's mean charges of an element differed by 0.01 e in the median, and by about 0.3 e at most, in perchlorates, where our DFT code's match a calculation with all the electrons."}, "notes": ["A Bader charge is not an oxidation state: in a salt it's usually smaller, and in an alloy it also counts how the atoms share the space.", "Our own script averages the atoms' charges, and gives any maximum of the density on a bond between two like atoms of a non-metal or metalloid to those atoms.", "Electrons between the atoms, as in an electride, count as an atom's unless the density has a maximum there.", "The values leave out spin–orbit coupling."], "values": {"mean_charges_e": {"Ba": 1.23, "Sr": 1.44, "Au": -1.18, "Ge": -0.74, "Si": -0.37}, "mean_basin_volumes_Å3": {"Ba": 26.5, "Sr": 20.6, "Au": 30.8, "Ge": 27.3, "Si": 23.9}}, "structure": {"cell": {"a": 8.54, "b": 9.741, "c": 14.719}, "sites": [["Ba", "8h", 0, 0.2459, 0], ["Sr", "8f", 0.25, 0.25, 0.25], ["Au", "8i", 0, 0, 0.3367], ["Ge", "8i", 0, 0, 0.1639], ["Si", "16n", 0.2489, 0, 0.0814]], "relaxed_in": "r²SCAN", "starting_structure": "a calculated one from the Open Quantum Materials Database"}, "ground_state": {"method": "r²SCAN", "program": "our DFT code", "energy_above_hull_meV_per_atom": 17, "magnetic_order": "none"}, "run_times": {"this_property": ["Our DFT code, r²SCAN single point with Bader charges (12 atoms, 288 k-points): 14 s on 16 vCPUs (AMD EPYC)."]}}